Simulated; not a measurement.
{"formula": "EuFe2Si2", "space_group": "I4/mmm", "property": "magnetic ground state among collinear orders", "method": {"name": "r²SCAN", "program": "dft", "known_error": "On metals of V to Ni other than oxides and halides in our tests, it told rightly whether a magnet has a net moment or is an antiferromagnet in 82 of 96, made strong magnets' net moments 14% too large on average, and gave moments to 13 of 22 that have no magnetic order. Its competing phases and elements may have used one too. Put on one zero, their energies agreed within 0.13 meV per atom in nine of ten, but about one magnetic run in fifty ended in another state."}, "notes": ["The moments are spins alone, and a site's is that within a sphere whose radius is about 0.4 of its atom's shortest bond.", "r²SCAN puts Eu's filled 4f levels too high, which narrows the gap of a compound of divalent Eu or closes it, and its volume can be 5% too small. It also binds trivalent Eu too weakly, by about 0.6 eV for each Eu atom beyond its usual error, in our test against measurement. r²SCAN puts the magnetic metals Cr, Fe and Co too low in energy beside many of their compounds, so one that has been made can seem unstable, most of all where that element is among its competing phases.", "r²SCAN can give a metal moments that are too large, or that the real one lacks, and can choose the wrong order."], "caution": "Some of these results are doubtful; see the notes after them.", "structure": {"cell": {"a": 3.953, "c": 10.437}, "sites": [["Eu", "2a", 0, 0, 0], ["Fe", "4d", 0, 0.5, 0.25], ["Si", "4e", 0, 0, 0.3778]], "relaxed_in": "r²SCAN", "starting_structure": "a calculated one from the Materials Project"}, "values": {"magnetic_order": "antiferromagnetic", "kind_of_order_is_decided_in_this_method": false, "net_moment_μB_per_formula_unit": 0.0, "site_moments_μB": {"Eu": [6.65, -6.65], "Fe": [2.43, -2.43]}, "list_of_orders": [{"order": "parallel spins", "energy_meV_per_magnetic_atom": 0}, {"order": "spins opposed in none of the Fe–Fe pairs at 2.76 Å, none at 3.90 Å, all at 5.31 Å and half of the Eu–Fe pairs at 3.29 Å", "energy_meV_per_magnetic_atom": 8.0}, {"order": "Eu opposed to Fe (spins opposed in none of the Fe–Fe pairs at 2.76 Å, none at 3.90 Å, none at 5.31 Å and all of the Eu–Fe pairs at 3.29 Å)", "energy_meV_per_magnetic_atom": 18.0}, {"order": "the ground state's order (spins opposed in half of the Fe–Fe pairs at 2.76 Å, half at 3.90 Å, half at 5.31 Å and 3/4 of the Eu–Fe pairs at 3.29 Å)", "energy_meV_per_magnetic_atom": 28}, {"order": "spins opposed in all of the Fe–Fe pairs at 2.76 Å, none at 3.90 Å, none at 5.31 Å and half of the Eu–Fe pairs at 3.29 Å", "energy_meV_per_magnetic_atom": 84}]}, "ground_state": {"method": "r²SCAN", "program": "dft", "energy_above_hull_meV_per_atom": 32}, "notes_on_the_results": {"notes": ["By their coarse meshes of k-points, the list's energies can be several meV off.", "The magnetic order is undecided, since the lowest states are too close to rank with confidence. One of them has a net moment of 11.3 μB per formula unit, and the values are for another. Fe spins are opposed in half of the Fe–Fe pairs at 2.80 Å and in half at 3.95 Å. Eu spins are opposed in half of the Eu–Eu pairs at 3.95 Å and in all at 5.59 Å. The spins form alternating (101) layers, 0.9 to 1.8 Å apart.", "This is the lowest state found from nine collinear starts. The list's distances and energies, per Eu or Fe atom, are from rougher runs with fewer k-points, on the structure relaxed from parallel spins. With the two compared states relaxed and with the full k-points, this state lies 2.0 meV per Eu or Fe atom below parallel spins. The list leaves out further states, from +34 up.", "In its magnetic order, a distortion strains the crystal by up to 1.6% and shifts atoms by up to 0.09 Å, which is averaged out in the structure that is given."]}}